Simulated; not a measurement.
{"material": "amorphous Y₀.₈Hf₀.₂O₀.₉₇N₀.₄₂ on GaN", "family": "amorphous insulators on GaN and silicon carbide", "design": {"channel": "GaN", "host": "Y", "guest": "Hf", "share": 0.2, "nitrogen": 0.3}, "what": "one cell of amorphous Y₀.₈Hf₀.₂O₀.₉₇N₀.₄₂", "formula": "Hf8Y33N17O40", "method": "Quenched from the melt with the learned potential PET-MAD, which also gave the vibrations, and relaxed with its cell in r²SCAN (our DFT code). The gap with vibrations is from one snapshot, so its difference from the gap at rest is noisy. A gap is at Γ. It passes over one filled level for every 20 anions, and up to as many empty ones that are spread over fewer than ten atoms. The optical permittivity is from r²SCAN in VASP.", "check_against_measurements": {"summary": "Barriers for holes were compared with 18 photoemission values from three groups, mostly of simple oxides on GaN. A change of insulator within one group's values was 0.63 eV off, against 1.03 eV for predicting no change, but among the metal oxides alone it was hardly better than predicting no change. Barriers for electrons failed the same check (1.6 eV off, no better than no change), and oxynitrides, the interface's own dipole and the other properties are unchecked.", "properties": {"barrier for holes": {"bar": "missed, with an error in a change of 0.63 eV, where 0.5 was allowed and predicting no change gives 1.03", "least_change_taken_as_resolved": "0.65 eV"}}, "failed": {"barrier for electrons": "an error in a change of 1.63 eV, against a bar of 0.50 and 1.60 for predicting no change"}}, "known_limit": "Against 12 measured cases on GaN and SiC, ten of this method's conduction edges were within about 0.8 eV, as often high as low. MgO's was about 3 eV too low, and that of an oxide of Al and Ti 1.5 eV too high. So a change in the barrier for electrons between insulators was no better than predicting none.", "caveats": ["By our own rule, a cell is partly crystallised if its cations' strongest Bragg peak is over half a perfect crystal's. Glassy ones have 0.15 to 0.4 of it, and some lie between.", "The hybrid's gaps of these glasses can miss those of real films by about 2 eV either way. Silica's is 9.9 eV against a measured 8.9 (Afanas'ev and Stesmans, 2000), and MgO's barriers on GaN are 2.3 eV for holes and 0.1 for electrons, against a measured 1.2 and 2.8 (Supardan and colleagues, 2019)."], "quench_ps": 13.8, "partly_crystallised": true, "density_g_cm3": 6.007, "optical_permittivity_zz": 4.751, "gap_ev": {"r2scan": 3.089, "hse06": 3.83, "dielectric_dependent_pbe0": 4.257, "dielectric_dependent_pbe0_with_vibrations": 4.204}, "cations": {"Hf": {"anions_around": 5.25, "median_bond_angstrom": 2.101}, "Y": {"anions_around": 6.061, "median_bond_angstrom": 2.318}}, "largest_force_left_ev_angstrom": 0.047, "structure_from_learned_potential": {"lattice_angstrom": [[11.399, 0.0, 0.0], [0.0, 11.399, 0.0], [0.0, 0.0, 11.399]], "sites_fractional": [["N", 0.817, 0.2041, 0.9995], ["Y", 0.1621, 0.2762, 0.7638], ["Y", 0.2448, 0.3695, 0.335], ["Y", 0.3152, 0.5069, 0.8698], ["N", 0.6737, 0.6749, 0.8628], ["O", 0.5324, 0.0856, 0.4472], ["Y", 0.0959, 0.4352, 0.0786], ["Y", 0.8792, 0.2155, 0.8156], ["Hf", 0.1186, 0.0043, 0.7918], ["Y", 0.5824, 0.463, 0.351], ["O", 0.7255, 0.7855, 0.3339], ["N", 0.4796, 0.4375, 0.9406], ["Y", 0.4072, 0.082, 0.2778], ["Y", 0.4607, 0.2328, 0.5546], ["N", 0.8749, 0.2332, 0.4396], ["O", 0.7053, 0.7424, 0.1102], ["O", 0.1544, 0.2266, 0.4235], ["O", 0.8042, 0.0695, 0.6908], ["Y", 0.032, 0.5289, 0.6822], ["O", 0.773, 0.0034, 0.4586], ["Y", 0.6485, 0.9882, 0.5998], ["Hf", 0.1024, 0.6746, 0.4446], ["O", 0.5478, 0.1298, 0.7013], ["O", 0.1616, 0.633, 0.8557], ["N", 0.0443, 0.7175, 0.6069], ["Y", 0.3382, 0.657, 0.2048], ["O", 0.8628, 0.5061, 0.5754], ["O", 0.991, 0.3478, 0.2188], ["N", 0.2273, 0.931, 0.6524], ["Y", 0.3755, 0.5127, 0.5903], ["Y", 0.5766, 0.5762, 0.0381], ["O", 0.2725, 0.0064, 0.8927], ["Y", 0.8513, 0.6445, 0.1857], ["O", 0.0996, 0.5003, 0.4612], ["N", 0.9759, 0.5819, 0.0432], ["O", 0.7338, 0.7976, 0.6193], ["Y", 0.1595, 0.9005, 0.2139], ["O", 0.3982, 0.3958, 0.4421], ["O", 0.504, 0.3848, 0.6738], ["N", 0.3231, 0.9829, 0.1344], ["Y", 0.88, 0.9078, 0.3223], ["Y", 0.0187, 0.1639, 0.2983], ["O", 0.2206, 0.3416, 0.9466], ["Y", 0.397, 0.0114, 0.7399], ["N", 0.218, 0.7659, 0.0612], ["Hf", 0.5864, 0.8203, 0.229], ["O", 0.2823, 0.0025, 0.3975], ["O", 0.4935, 0.887, 0.8683], ["Hf", 0.3541, 0.8713, 0.0067], ["O", 0.6299, 0.3085, 0.4667], ["O", 0.5853, 0.9951, 0.2185], ["Y", 0.2328, 0.1423, 0.042], ["N", 0.7758, 0.511, 0.324], ["O", 0.8389, 0.0729, 0.2187], ["O", 0.0644, 0.1376, 0.9039], ["O", 0.7465, 0.9526, 0.9733], ["N", 0.4793, 0.5136, 0.1982], ["N", 0.312, 0.2399, 0.2008], ["Y", 0.6599, 0.1009, 0.0652], ["N", 0.2962, 0.172, 0.6519], ["N", 0.0212, 0.0062, 0.4253], ["N", 0.048, 0.1239, 0.6646], ["O", 0.2101, 0.5097, 0.2034], ["O", 0.738, 0.3577, 0.7869], ["Y", 0.9016, 0.8016, 0.7226], ["Y", 0.8029, 0.3361, 0.1449], ["Y", 0.8292, 0.5172, 0.8915], ["Y", 0.7775, 0.6625, 0.4721], ["N", 0.4861, 0.766, 0.077], ["Hf", 0.1835, 0.0827, 0.536], ["Y", 0.6972, 0.1549, 0.3607], ["O", 0.6295, 0.2625, 0.2037], ["Hf", 0.9114, 0.0941, 0.5439], ["O", 0.4863, 0.8741, 0.6166], ["Y", 0.3556, 0.8427, 0.4705], ["O", 0.4611, 0.7628, 0.3336], ["Hf", 0.0638, 0.7247, 0.9731], ["Y", 0.9275, 0.4173, 0.4075], ["O", 0.9308, 0.6421, 0.8042], ["Y", 0.2178, 0.7433, 0.704], ["N", 0.0195, 0.878, 0.8677], ["O", 0.3936, 0.6376, 0.7433], ["O", 0.2143, 0.7603, 0.3326], ["O", 0.9863, 0.3809, 0.8022], ["O", 0.507, 0.1809, 0.9861], ["O", 0.9721, 0.846, 0.1423], ["Y", 0.5592, 0.2916, 0.8356], ["O", 0.9486, 0.7065, 0.3605], ["O", 0.2788, 0.674, 0.534], ["O", 0.2256, 0.4498, 0.7], ["Y", 0.9318, 0.0156, 0.0324], ["Y", 0.694, 0.4126, 0.6086], ["Hf", 0.6349, 0.8184, 0.9574], ["O", 0.0852, 0.0715, 0.1423], ["Y", 0.4572, 0.3331, 0.1078], ["O", 0.7472, 0.4923, 0.0614], ["O", 0.5996, 0.5782, 0.5416], ["Y", 0.569, 0.7124, 0.6993]]}, "structure_after_r2scan": {"lattice_angstrom": [[11.341, 0.515, -0.141], [0.515, 11.407, -0.475], [-0.141, -0.475, 11.241]], "sites_fractional": [["N", 0.793, 0.1824, 0.9599], ["Y", 0.1761, 0.2963, 0.7787], ["Y", 0.2335, 0.3704, 0.3533], ["Y", 0.3065, 0.5382, 0.8922], ["N", 0.671, 0.6514, 0.8758], ["O", 0.5369, 0.0902, 0.4319], ["Y", 0.0999, 0.4273, 0.0938], ["Y", 0.896, 0.2203, 0.7966], ["Hf", 0.1292, 0.0193, 0.7854], ["Y", 0.568, 0.4862, 0.3649], ["O", 0.7007, 0.8107, 0.3817], ["N", 0.4805, 0.4312, 0.9352], ["Y", 0.4064, 0.075, 0.2771], ["Y", 0.4656, 0.2369, 0.556], ["N", 0.8673, 0.2304, 0.4443], ["O", 0.7389, 0.756, 0.1471], ["O", 0.1415, 0.2322, 0.4268], ["O", 0.8294, 0.0287, 0.6726], ["Y", 0.0348, 0.5467, 0.6861], ["O", 0.7771, 0.0113, 0.4335], ["Y", 0.6531, 0.972, 0.5679], ["Hf", 0.0948, 0.6752, 0.4432], ["O", 0.5668, 0.1246, 0.6894], ["O", 0.1419, 0.6408, 0.832], ["N", 0.0137, 0.7303, 0.5995], ["Y", 0.3295, 0.6481, 0.2111], ["O", 0.8578, 0.5137, 0.5944], ["O", 0.9708, 0.3521, 0.2172], ["N", 0.2269, 0.9384, 0.6401], ["Y", 0.3826, 0.5214, 0.6147], ["Y", 0.579, 0.554, 0.0383], ["O", 0.2837, 0.9873, 0.889], ["Y", 0.8526, 0.5999, 0.1943], ["O", 0.0848, 0.5034, 0.4685], ["N", 0.987, 0.5796, 0.0449], ["O", 0.7234, 0.7967, 0.6408], ["Y", 0.1589, 0.9093, 0.2289], ["O", 0.3861, 0.4014, 0.4565], ["O", 0.5177, 0.3804, 0.6786], ["N", 0.3225, 0.9619, 0.134], ["Y", 0.8656, 0.897, 0.2876], ["Y", 0.0107, 0.165, 0.2925], ["O", 0.2384, 0.3664, 0.9633], ["Y", 0.422, 0.0274, 0.7582], ["N", 0.241, 0.7241, 0.0392], ["Hf", 0.5834, 0.8167, 0.2447], ["O", 0.2862, 0.001, 0.3957], ["O", 0.5198, 0.8812, 0.8836], ["Hf", 0.3641, 0.8432, 0.0009], ["O", 0.6184, 0.3211, 0.4542], ["O", 0.5895, 0.9837, 0.2003], ["Y", 0.236, 0.1243, 0.0443], ["N", 0.7625, 0.5198, 0.3476], ["O", 0.8355, 0.0899, 0.1953], ["O", 0.0823, 0.1655, 0.9045], ["O", 0.7708, 0.9208, 0.9524], ["N", 0.4751, 0.5015, 0.1947], ["N", 0.3073, 0.2348, 0.2024], ["Y", 0.6446, 0.079, 0.0349], ["N", 0.3077, 0.1755, 0.6577], ["N", 0.0189, 0.9955, 0.3867], ["N", 0.0487, 0.1384, 0.6581], ["O", 0.1984, 0.5136, 0.2335], ["O", 0.7523, 0.3596, 0.7774], ["Y", 0.8822, 0.8413, 0.7476], ["Y", 0.7915, 0.3008, 0.1232], ["Y", 0.843, 0.524, 0.8884], ["Y", 0.7984, 0.6788, 0.4885], ["N", 0.5073, 0.7506, 0.0808], ["Hf", 0.1937, 0.0968, 0.5411], ["Y", 0.6923, 0.1631, 0.3467], ["O", 0.6184, 0.2424, 0.1702], ["Hf", 0.9188, 0.0797, 0.5253], ["O", 0.4868, 0.8856, 0.6179], ["Y", 0.3432, 0.8374, 0.4826], ["O", 0.4558, 0.7552, 0.3355], ["Hf", 0.0523, 0.7222, 0.9773], ["Y", 0.9185, 0.4099, 0.4223], ["O", 0.9222, 0.6765, 0.8337], ["Y", 0.1977, 0.7623, 0.7116], ["N", 0.0423, 0.8982, 0.8584], ["O", 0.3809, 0.6683, 0.7692], ["O", 0.203, 0.7624, 0.3396], ["O", 0.9947, 0.3939, 0.8002], ["O", 0.4894, 0.1616, 0.9456], ["O", 0.9928, 0.8524, 0.1195], ["Y", 0.5847, 0.285, 0.8324], ["O", 0.9386, 0.7083, 0.3461], ["O", 0.2636, 0.6722, 0.5419], ["O", 0.2359, 0.4553, 0.7125], ["Y", 0.9351, 0.0166, 0.0163], ["Y", 0.6909, 0.423, 0.6083], ["Hf", 0.656, 0.7969, 0.979], ["O", 0.0857, 0.073, 0.1334], ["Y", 0.4345, 0.3297, 0.0918], ["O", 0.7629, 0.4734, 0.0565], ["O", 0.5678, 0.5833, 0.5648], ["Y", 0.5612, 0.7295, 0.718]]}, "run_times": ["r²SCAN and HSE06 on the channel's crystal in our DFT code (4 atoms): 11 s on 16 vCPUs (Intel Xeon).", "melt, quench and vibrations of the glass with PET-MAD, 6 runs (98 atoms): 739 to 2,068 s each on 4 vCPUs (AMD EPYC, Intel Xeon).", "r²SCAN relaxation of the glass in our DFT code, 6 runs (98 atoms): 296 to 1,064 s each on 16 vCPUs (AMD EPYC, Intel Xeon).", "levels of the glass in our DFT code, once with HSE06 and twice with dielectric-dependent PBE0, 6 runs (98 atoms): 230 to 785 s each on 16 vCPUs (AMD EPYC, Intel Xeon).", "melt and quench of the insulator on the channel with PET-MAD, 10 runs (283 atoms): 484 to 1,239 s each on 16 vCPUs (AMD EPYC, Intel Xeon).", "r²SCAN relaxation of the stack in our DFT code, 10 runs (373 atoms): 462 to 1,413 s each on 16 vCPUs (Intel Xeon)."]}